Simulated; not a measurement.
{"formula": "Ti2SiC", "space_group": "P6_3/mmc", "property": "band gap", "method": {"name": "HSE06, without phonons or spin–orbit coupling", "program": "dft", "known_error": "In our tests HSE06 closed several narrow gaps, of up to 0.3 eV, and an optical one of 0.75 eV. A zero can also be false where the real crystal has a lower symmetry."}, "values": {"band_gap_eV": 0.0}, "structure": {"cell": {"a": 3.046, "c": 12.805}, "sites": [["Ti", "4f", "1/3", "2/3", 0.5918], ["Si", "2c", "1/3", "2/3", 0.25], ["C", "2a", 0, 0, 0]], "relaxed_in": "r²SCAN", "starting_structure": "a calculated one from the Materials Project"}, "ground_state": {"method": "r²SCAN", "program": "dft", "energy_above_hull_meV_per_atom": 34, "band_gap_eV": 0.0, "magnetic_order": "none"}, "run_times": {"this_property": ["HSE06 single point with band energies (8 atoms, 243 k-points, bands at 6 k-points): 81 s on 16 vCPUs (AMD EPYC)."]}}